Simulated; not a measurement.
{"formula": "C18H18ClN3O4", "space_group": "P1", "property": "orbital make-up of the electronic states", "method": {"name": "r²SCAN+rVV10, with Löwdin's projections of the states", "program": "our DFT code", "known_error": "In our tests on 61 crystals, our DFT code and VASP agreed within 0.05 eV on a centre and 1 point on a share nine times in ten, but another choice of orbitals often changes a share by 10 to 60% of itself, and typically moves a centre by 0.1 eV, or by 0.3 for an early metal's d and 0.7 for a metal's p."}, "notes": ["Our DFT code projects the states on free atoms' orbitals, made orthogonal by Löwdin's method, and our own script averages over energy, so counts and shares are approximate.", "A shell's centre is the mean energy of the middle 80% of its filled states, over all its element's atoms, and its marks are the means around their 10% and 90% points. Its count includes its share of the bonds, so a formally empty shell has one too.", "What a shell has below the lowest energy that is counted, as in the 2s bands of N, O and F, is left out, so its count can be short.", "Energies are from the valence-band top, and states are counted down to −12 eV. A shell may have gaps between its marks, so its centre is a mean and needn't be a level. Weight in a distant band can pull a mark far out, and the centre too.", "The shares of the highest filled and the lowest empty state are means over any states that are degenerate with them. Those within 0.3 eV can differ, since a flatter band nearby can outweigh that state.", "The rest of the states lies in shells that aren't named, such as most elements' outer s, or in no orbital, as between the atoms.", "The remaining notes are on the crystal's structure and ground state.", "In a crystal of molecules, the gap in r²SCAN+rVV10 was typically 35 to 45% narrower than by G₀W₀ in our tests."], "values": {"filled_shells": {"C 2p": {"electrons_per_atom": 2.7, "centre_eV": -4.82, "lower_mark_eV": -9.1, "upper_mark_eV": -0.9}, "H 1s": {"electrons_per_atom": 0.7, "centre_eV": -5.76, "lower_mark_eV": -9.9, "upper_mark_eV": -2.4}, "O 2p": {"electrons_per_atom": 4.6, "centre_eV": -3.51, "lower_mark_eV": -7.8, "upper_mark_eV": -0.8}, "N 2p": {"electrons_per_atom": 3.6, "centre_eV": -5.0, "lower_mark_eV": -10.0, "upper_mark_eV": -0.5}, "Cl 3p": {"electrons_per_atom": 5.0, "centre_eV": -3.09, "lower_mark_eV": -6.3, "upper_mark_eV": -1.1}}, "shares_within_0.3_eV_of_the_valence_band_top_percent": {"C 2p": 55, "N 2p": 26, "O 2p": 11, "Cl 3p": 5, "H 1s": 2, "the rest": 1}, "shares_within_0.3_eV_of_the_conduction_band_bottom_percent": {"C 2p": 68, "N 2p": 20, "O 2p": 4, "Cl 3p": 1, "H 1s": 1, "the rest": 5}, "shares_of_the_highest_filled_state_percent": {"C 2p": 51, "N 2p": 26, "Cl 3p": 12, "O 2p": 8, "H 1s": 1, "the rest": 1}, "shares_of_the_lowest_empty_state_percent": {"C 2p": 70, "N 2p": 20, "O 2p": 4, "the rest": 6}}, "structure": {"cell": {"a": 4.649, "b": 5.452, "c": 16.868, "alpha": 97.55, "beta": 96.84, "gamma": 94.16}, "sites": [["C", "1a", 0, 0, 0], ["C", "1a", -0.0222, 0.6436, 0.8008], ["C", "1a", 0.0056, 0.9517, 0.705], ["C", "1a", 0.0605, 0.7031, 0.4257], ["C", "1a", 0.1195, 0.344, 0.2967], ["C", "1a", 0.2461, 0.7533, 0.3701], ["C", "1a", 0.2772, 0.5749, 0.3051], ["C", "1a", 0.4797, 0.6447, 0.2475], ["C", "1a", 0.5267, 0.7057, 0.6052], ["C", "1a", 0.6295, 0.6159, 0.6753], ["C", "1a", 0.6626, 0.9213, 0.5854], ["C", "1a", 0.7126, 0.4667, 0.1417], ["C", "1a", 0.7546, 0.3676, 0.9598], ["C", "1a", 0.871, 0.7372, 0.7268], ["C", "1a", 0.9034, 0.4717, 0.4174], ["C", "1a", 0.9204, 0.2615, 0.0296], ["C", "1a", 0.9032, 0.0448, 0.6352], ["C", "1a", 0.9334, 0.2938, 0.3527], ["H", "1a", 0.0097, 0.214, 0.621], ["H", "1a", 0.0368, 0.8447, 0.4754], ["H", "1a", 0.1011, 0.0071, 0.9451], ["H", "1a", 0.1221, 0.3788, 0.0512], ["H", "1a", 0.0876, 0.8221, 0.0916], ["H", "1a", 0.144, 0.4423, 0.9166], ["H", "1a", 0.1381, 0.2045, 0.246], ["H", "1a", 0.2112, 0.6702, 0.8218], ["H", "1a", 0.3659, 0.9349, 0.3765], ["H", "1a", 0.4009, 0.7956, 0.2164], ["H", "1a", 0.3399, 0.6092, 0.566], ["H", "1a", 0.5264, 0.4488, 0.6917], ["H", "1a", 0.5815, 0.1161, 0.0889], ["H", "1a", 0.5817, 0.9933, 0.5308], ["H", "1a", 0.6956, 0.7085, 0.2798], ["H", "1a", 0.7547, 0.434, 0.4601], ["H", "1a", 0.7992, 0.8751, 0.9853], ["H", "1a", 0.8101, 0.1141, 0.3448], ["O", "1a", 0.1998, 0.911, 0.0569], ["O", "1a", 0.4908, 0.3787, 0.9547], ["O", "1a", 0.504, 0.4338, 0.1892], ["O", "1a", 0.8542, 0.6672, 0.1441], ["N", "1a", 0.7462, 0.2543, 0.0946], ["N", "1a", 0.7975, 0.5333, 0.8395], ["N", "1a", 0.9215, 0.4428, 0.9056], ["Cl", "1a", 0.2972, 0.1145, 0.7683]], "relaxed_in": "r²SCAN+rVV10", "starting_structure": "a measured one from the Crystallography Open Database"}, "ground_state": {"method": "r²SCAN+rVV10", "program": "our DFT code", "energy_above_hull_meV_per_atom": 248, "magnetic_order": "none"}, "run_times": {"this_property": ["Our DFT code, r²SCAN+rVV10 single point with density of states (44 atoms, 90 k-points, 528-point k-mesh for the density of states): 3.2 min on 16 vCPUs (AMD EPYC)."]}}